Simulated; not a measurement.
{"formula": "Fe4RhPd", "space_group": "F-43m", "property": "optical response and colour of a metal", "method": {"name": "r²SCAN", "program": "dft", "known_error": "In our tests on 21 metals, its reflectance near 633 nm missed the measured one by 4 percentage points in the median, but by 19 to 28 in copper, TiN and AuAl₂, and in an earlier test by 38 in VN."}, "notes": ["The spectrum is that of independent particles, without local fields or spin–orbit coupling. The free electrons' damping isn't calculated, but taken as 0.1 eV. The transitions between bands are smeared by 0.1 eV, and their lifetimes, which would smooth peaks and dips, are left out.", "A reflectance is a flat surface's at normal incidence, and the colour is that of its mirror reflection in daylight. They and ε are means over polarisations. The film is free-standing and has that mean ε, and the sunlight is AM1.5G. The sphere is far smaller than the wavelength, and a value for a range is a mean over photon energy. The dip is the lowest clear local minimum from 390 to 750 nm, and its place is only rough.", "These are the figures of the magnetic order that is given, and can change much with that order. The plasma energy and colour can be far off if the moments are false.", "The lowest plasmon is taken as the first energy at which ε₁ rises through zero with an ε₂ under 2, or under 5 if that zero is sharp. The strongest peak of energy loss can lie far higher. Over 8 eV ε₁ often grazes zero, so the plasmon can be many eV wide, and another zero could have counted. Its energy hasn't been tested against measurement.", "The remaining notes are on the crystal's structure and ground state.", "r²SCAN puts the magnetic metals Cr, Fe and Co too low in energy beside many of their compounds, so one that has been made can seem unstable, most of all where that element is among its competing phases.", "r²SCAN can give a metal moments that are too large, or that the real one lacks, and can choose the wrong order."], "caution": "The crystal's structure or ground state is in some doubt; see the notes after the results.", "values": {"unscreened_plasma_energy_of_free_electrons_eV": 4.91, "lowest_plasmon_eV": 9.05, "interband_onset_eV": null, "reflectance_percent": {"450 nm": 60, "550 nm": 54, "633 nm": 57, "650 nm": 57}, "permittivity_at_633_nm": {"ε1": 1.9, "ε2": 26}, "dip_in_reflectance": {"wavelength_nm": 530, "reflectance_percent": 54}, "interband_ε2": {"0.5 eV": 45, "0.75 eV": 29, "1 eV": 33, "1.25 eV": 25, "1.5 eV": 28, "2 eV": 25, "3 eV": 21, "5 eV": 6.4}, "colour_CIELAB": {"L*": 79, "a*": 3, "b*": -4, "C*": 5}, "sunlight_absorbed_by_an_opaque_piece_percent": 40, "daylight_through_a_10_nm_film_percent": 18, "absorption_of_a_small_sphere_in_water_um2_per_um3": {"400 to 700 nm": 10, "700 to 1350 nm": 4.9}, "mean_interband_ε2_from_800_to_2500_nm": 30}, "structure": {"cell": {"a": 6.759}, "sites": [["Fe", "16e", 0.6256, 0.6256, 0.6256], ["Rh", "4a", 0, 0, 0], ["Pd", "4c", 0.25, 0.25, 0.25]], "relaxed_in": "r²SCAN", "starting_structure": "a calculated one from the Alexandria database"}, "ground_state": {"method": "r²SCAN", "program": "dft", "energy_above_hull_meV_per_atom": 146, "magnetic_order": "ferromagnetic"}, "notes_on_the_results": {"notes": ["The mean ε₁ first rises through zero at 1.28 eV, but with an ε₂ of 26 that is too damped to count as a plasmon. The lowest zero that is sharp, or has little loss, is the plasmon at 9.05 eV.", "The mean ε₂ of the transitions between bands is already over 1 at 0.3 eV, the lowest energy that is looked at, so no onset is given. A clear window, in which it stays under 1 just above the plasmon, is looked for only where the plasmon lies under 5 eV.", "The absorption of a small sphere of it in water has no strong, clear peak between 0.5 and 5 eV, but rises to 80 μm² per μm³ by 5 eV. The sphere's plasmon needs ε₁ near −3.5 and a small ε₂.", "The remaining notes are on the crystal's structure and ground state.", "The ground state leaves out spin–orbit coupling, which is strong on Rh, and can change or remove the moments, and with them the order and any gap."]}, "run_times": {"this_property": ["r²SCAN single point with independent-particle optics (6 atoms, 11×11×11 k-mesh, 112 bands, k·p interpolation between the k-points, spin-polarised): 90 s on 4 vCPUs (AMD EPYC)."]}}